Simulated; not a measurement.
{"formula": "ZnBr2", "space_group": "I4_1/acd", "property": "phonon spectrum", "method": {"name": "harmonic phonons by finite displacements in r²SCAN+rVV10", "program": "The DFT code for the forces and phonopy 4.13 for the interpolation, with our own scripts for the force constants and sums", "known_error": "In our tests of r²SCAN on insulators without moments, the highest optical frequency at Γ, without any longitudinal shift, was typically 1.3% from the measured one (91 crystals) and the entropy at 298 K 1.2% (62), with nine in ten within about 6 and 4%, but one soft polar mode was 30% too low."}, "notes": ["The force constants are from frozen waves at 3 distinct wavevectors, on a superlattice that is at least 15 Å across.", "The LO–TO splitting is from Born charges and ε∞ found by perturbation theory with r²SCAN.", "The optical frequencies at Γ are without the shift of the longitudinal modes.", "The sums over the modes are given whether or not the crystal survives to each temperature, and leave out anharmonicity and thermal expansion.", "An instability between the calculated wavevectors could be missed, as could a weak one to a uniform strain.", "The Debye temperature is that of a Debye spectrum with the same mean frequency, and can lie far from the usual one, which rests on the sound waves.", "The dispersion's lines are in the reciprocal axes of the conventional cell, and run from Γ up to the wave that doubles the primitive cell. A point with * is interpolated, which is least sure for the lowest branches, and can make a real mode imaginary. At ζ = 0 the longitudinal modes have their shift for that direction. Only the lowest and the highest modes are listed, and … stands for the rest.", "Wavevectors q are in the reciprocal axes of the conventional cell.", "The remaining notes are on the crystal's structure and ground state.", "The gap of a halide in r²SCAN+rVV10 is typically 25 to 35% too narrow, by our tests."], "structure": {"origin_choice": 2, "cell": {"a": 11.204, "c": 21.837}, "sites": [["Zn", "32g", 0.1159, 0.1244, 0.3128], ["Br", "16d", 0, 0.25, 0.0042], ["Br", "16e", 0.2429, 0, 0.25], ["Br", "32g", 0.0082, -0.0015, 0.8755]], "relaxed_in": "r²SCAN+rVV10", "starting_structure": "a measured one from the Crystallography Open Database"}, "values": {"has_imaginary_modes": false, "highest_frequency_cm-1": 243, "optical_frequencies_at_gamma_cm-1": [32, 32, 32, 39, 39, 39, 39, 40, 40, 41, 41, 43, 43, 44, 44, 44, 44, 48, 49, 49, 49, 50, 50, 51, 51, 51, 52, 52, 56, 56, 56, 56, 58, 58, 58, 59, 59, 60, 61, 61, 61, 63, 63, 64, 65, 69, 69, 70, 70, 73, 73, 73, 73, 74, 74, 76, 76, 76, 80, 81, 81, 84, 84, 84, 86, 86, 86, 89, 92, 92, 92, 92, 92, 97, 97, 100, 100, 159, 160, 161, 164, 164, 166, 168, 168, 168, 168, 177, 177, 177, 178, 178, 178, 194, 194, 196, 196, 196, 196, 201, 203, 203, 204, 204, 205, 205, 205, 206, 206, 207, 207, 211, 211, 211, 213, 213, 213, 215, 216, 218, 219, 219, 219, 221, 223, 223, 223, 224, 224, 224, 224, 225, 226, 228, 228, 233, 233, 234, 234, 234, 236], "highest_longitudinal_frequency_at_gamma_cm-1": 243, "frequencies_at_zone_boundary_cm-1": {"q = (1/2, 1/2, 0)": [24, 24, 24, 24, 29, 29, 32, 32, 34, 34, 39, 39, 42, 42, 42, 42, 43, 43, 46, 46, 46, 46, 48, 48, 53, 53, 55, 55, 55, 55, 56, 56, 56, 56, 56, 56, 59, 59, 60, 60, 60, 60, 60, 60, 63, 63, 65, 65, 67, 67, 68, 68, 70, 70, 73, 73, 76, 76, 76, 76, 79, 79, 80, 80, 84, 84, 87, 87, 87, 87, 89, 89, 91, 91, 92, 92, 99, 99, 99, 99, 160, 160, 161, 161, 167, 167, 169, 169, 172, 172, 174, 174, 176, 176, 176, 176, 195, 195, 195, 195, 201, 201, 202, 202, 205, 205, 206, 206, 206, 206, 206, 206, 209, 209, 210, 210, 212, 212, 214, 214, 217, 217, 217, 217, 220, 220, 222, 222, 222, 222, 223, 223, 224, 224, 226, 226, 226, 226, 230, 230, 238, 238, 241, 241], "q = (0, 0, 1)": [24, 24, 29, 29, 33, 33, 35, 35, 38, 38, 39, 39, 41, 41, 42, 42, 44, 44, 45, 45, 45, 45, 48, 48, 49, 49, 49, 49, 51, 51, 53, 53, 57, 57, 57, 57, 58, 58, 59, 59, 63, 63, 63, 63, 63, 63, 63, 63, 67, 67, 70, 70, 70, 70, 72, 72, 76, 76, 78, 78, 79, 79, 80, 80, 86, 86, 87, 87, 89, 89, 89, 89, 90, 90, 92, 92, 98, 98, 98, 98, 159, 159, 161, 161, 168, 168, 171, 171, 171, 171, 173, 173, 176, 176, 176, 176, 196, 196, 196, 196, 200, 200, 204, 204, 204, 204, 205, 205, 206, 206, 207, 207, 207, 207, 210, 210, 212, 212, 216, 216, 217, 217, 218, 218, 218, 218, 221, 221, 223, 223, 224, 224, 226, 226, 226, 226, 227, 227, 235, 235, 235, 235, 238, 238]}, "dispersion_cm-1": {"(ζ, 0, 0)": {"ζ = 0": [0, 0, 0, 32, 32, 32, 39, 39, 39, 39, 40, 40, 41, 41, 43, 43, 44, 44, 44, 44, 48, 49, 49, 49, "…", 233, 234, 234, 234, 236, 243], "ζ = 1/2*": [17, 23, 24, 25, 28, 29, 36, 37, 37, 38, 39, 39, 40, 41, 41, 42, "…", 232, 235, 238, 239, 241], "ζ = 1": [24, 24, 29, 29, 33, 33, 35, 35, 38, 38, 39, 39, 41, 41, 42, 42, 44, 44, 45, 45, 45, 45, 48, 48, 49, 49, 49, 49, 51, 51, "…", 226, 226, 227, 227, 235, 235, 235, 235, 238, 238]}, "(ζ, ζ, 0)": {"ζ = 0": [0, 0, 0, 32, 32, 32, 39, 39, 39, 39, 40, 40, 41, 41, 43, 43, 44, 44, 44, 44, 48, 49, 49, 49, "…", 233, 234, 234, 234, 236, 243], "ζ = 1/4*": [12, 18, 22, 27, 27, 31, 34, 34, 38, 39, 39, 40, 41, 41, 43, "…", 232, 235, 238, 238, 242], "ζ = 1/2": [24, 24, 24, 24, 29, 29, 32, 32, 34, 34, 39, 39, 42, 42, 42, 42, 43, 43, 46, 46, 46, 46, 48, 48, 53, 53, 55, 55, 55, 55, "…", 225, 225, 226, 226, 230, 230, 238, 238, 241, 241]}, "(0, 0, ζ)": {"ζ = 0": [0, 0, 0, 32, 32, 32, 39, 39, 39, 39, 40, 40, 41, 41, 43, 43, 44, 44, 44, 44, 48, 49, 49, 49, 50, 50, 51, "…", 233, 234, 234, 234, 236, 240], "ζ = 1/2*": [14, 14, 18, 32, 32, 35, 36, 36, 39, 39, 39, 41, 41, 42, 42, 43, 44, 44, 44, 44, 46, 46, 47, "…", 234, 234, 234, 236, 236, 240], "ζ = 1": [24, 24, 29, 29, 33, 33, 35, 35, 38, 38, 39, 39, 41, 41, 42, 42, 44, 44, 45, 45, 45, 45, 48, 48, 49, 49, 49, 49, 51, 51, "…", 226, 226, 227, 227, 235, 235, 235, 235, 238, 238]}}, "density_of_states": {"bin_width_cm-1": 20, "percent_of_modes": [1, 7, 19, 16, 12, 0, 0, 1, 10, 3, 17, 12, 1]}, "mean_frequency_cm-1": 125, "mean_frequency_by_element_cm-1": {"Zn": 149, "Br": 113}, "debye_temperature_of_the_mean_frequency_K": 239, "widest_gap_cm-1": 59, "branch_groups": [{"branches": 80, "range_cm-1": [0, 100], "kinetic_energy_percent": {"Br": 74, "Zn": 26}}, {"branches": 16, "range_cm-1": [159, 178], "kinetic_energy_percent": {"Br": 95}}, {"branches": 48, "range_cm-1": [194, 243], "kinetic_energy_percent": {"Zn": 55, "Br": 45}}], "zero_point_energy_meV_per_atom": 23.2, "vibrational_free_energy_meV_per_atom": {"50 K": 21, "100 K": 14, "200 K": -14, "298 K": -54, "600 K": -220, "1000 K": -499}, "vibrational_entropy_J_per_K_mol_atoms": {"50 K": 8.9, "100 K": 19.5, "200 K": 34.0, "298 K": 43.4, "600 K": 60.5, "1000 K": 73.2}, "isochoric_heat_capacity_J_per_K_mol_atoms": {"50 K": 11.8, "100 K": 18.6, "200 K": 22.9, "298 K": 24.0, "600 K": 24.7, "1000 K": 24.9}, "isochoric_specific_heat_at_298_K_J_per_g_K": 0.319, "mean_on_site_force_constant_N_per_m": {"Zn": 109, "Br": 82}, "rms_displacement_along_one_axis_at_298_K_Å": {"Zn": 0.156, "Br": 0.162}, "rms_displacement_along_one_axis_at_0_K_Å": {"Zn": 0.053, "Br": 0.054}, "rms_displacement_by_axis_at_298_K_Å": {"Zn": {"c": 0.152, "perpendicular to c": 0.157}, "Br": {"c": 0.16, "perpendicular to c": 0.163}}}, "measured": ["Measured: heat capacity 65.69 J/(mol K) (298 K).", "Measured: heat capacity 65.69 J/(mol K), or 21.9 J/(K·mol of atoms) (298 K).", "Measured: heat capacity 66 J/(mol K) (298 K).", "Measured: standard entropy 137.4 J/(mol K), or 45.8 J/(K·mol of atoms) (298 K).", "Measured: standard entropy 138.5 J/(mol K) (298 K)."], "ground_state": {"method": "r²SCAN+rVV10", "program": "dft", "energy_above_hull_meV_per_atom": 0, "magnetic_order": "none"}, "notes_on_the_results": {"notes": ["The zone's boundary is listed only where a wave doubles the cell. The softest mode there has 68% of its kinetic energy on Br and 32% on Zn."]}, "run_times": {"this_property": ["r²SCAN+rVV10 single point (48 atoms, 2×2×2 k-mesh): 47 s on 4 vCPUs (Intel Xeon).", "r²SCAN+rVV10 single point, 48 runs: from 13 s (48 atoms, 2×2×2 k-mesh) to 44 s (96 atoms, 4 k-points) on 16 vCPUs, summing to 21 min.", "r²SCAN DFPT permittivity and Born charges with their ground state (48 atoms, 2×2×2 k-mesh, further k-points of its own for the field's response): 49 s on 16 vCPUs (AMD EPYC).", "phonopy, phonon spectrum and thermal properties from given force constants (48 atoms): 7 s on 4 vCPUs (AMD EPYC).", "phonopy, phonon density of states from given force constants (48 atoms): 3 s on 4 vCPUs (AMD EPYC).", "phonopy, phonon dispersion from given force constants (48 atoms): 2 s on 4 vCPUs (AMD EPYC).", "Together these used 5.9 vCPU-hours."]}}